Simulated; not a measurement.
{"formula": "CaIn2F8", "space_group": "C2/m", "property": "point defect", "of": {"defect": "O on F's site", "site": ["F", "8j", 0.1433, 0.1921, 0.3206]}, "method": {"name": "HSE06 supercell at one k-point, with the atoms held where r²SCAN left them after a search in PBEsol, and corrected for its size", "program": "VASP 6.6.1, with our DFT code for the band gap and the permittivities, and pydefect 0.10.1 for the correction"}, "notes": ["The remaining notes are on the crystal's structure and ground state.", "The gap of a halide in r²SCAN is typically 25 to 35% too narrow, by our tests."], "caution": "Some of these results are doubtful; see the notes after them.", "values": {"host_band_gap_eV": 6.9, "stable_charges": [3, 2, 1, 0, -1], "further_charges_may_be_stable": true, "transition_levels": [{"charges": "+3/+2", "above_valence_band_eV": 1.13, "below_conduction_band_eV": 5.77}, {"charges": "+2/+1", "above_valence_band_eV": 1.3, "below_conduction_band_eV": 5.6}, {"charges": "+1/0", "above_valence_band_eV": 2.04, "below_conduction_band_eV": 4.86}, {"charges": "0/-1", "above_valence_band_eV": 4.0, "below_conduction_band_eV": 2.9}]}, "structure": {"cell": {"a": 8.886, "b": 6.689, "c": 5.512, "beta": 103.21}, "sites": [["Ca", "2a", 0, 0, 0], ["In", "4i", 0.3192, 0, 0.5561], ["F", "4i", 0.1883, 0, 0.811], ["F", "4i", 0.438, 0, 0.2683], ["F", "8j", 0.1433, 0.1921, 0.3206]], "relaxed_in": "r²SCAN", "starting_structure": "a calculated one from the Alexandria database"}, "ground_state": {"method": "r²SCAN", "program": "our DFT code", "energy_above_hull_meV_per_atom": 33, "magnetic_order": "none"}, "notes_on_the_results": {"notes": ["Charges from +3 to −1 were calculated, in a supercell of 88 atoms whose images lie 11.5 Å apart. There, at one mean-value k-point, away from Γ, VASP relaxed 19 defect structures with PBEsol, and then, with r²SCAN, the best at each charge that the defect held. A relaxation stops, often at its first step in the second functional, once it is predicted to gain under 4 meV more in the first or 8 meV in the second, and that gain is counted. One that runs out of steps may have up to 50 meV left. The size correction (after Kumagai and Oba) uses a static permittivity of 5.0 to 10.6 by axis. Of three sites it is on the one that is lowest at a charge of −1, by 0.20 and 1.16 eV in PBEsol. Its other charges were started only there, and on another site its levels may differ.", "VASP then ran HSE06 on five of the defect's structures and on the perfect cell, with the atoms held. Those are the states that were stable in r²SCAN or might become so, and the hybrid hasn't tested any other charge. The valence-band top is the perfect cell's highest level, moved by r²SCAN's step from its k-point to the true top, and the gap of 6.9 eV is HSE06's by our DFT code.", "As the Fermi level rises through the gap, the defect's charge goes from +3 to +2, then +1, then 0, then −1. (+3/+2) lies 1.13 eV above the valence-band top and 5.77 eV below the conduction-band bottom. (+2/+1) lies 1.30 eV above the valence-band top and 5.60 eV below the conduction-band bottom. (+1/0) lies 2.04 eV above the valence-band top and 4.86 eV below the conduction-band bottom. (0/−1) lies 4.00 eV above the valence-band top and 2.90 eV below the conduction-band bottom.", "Counting from the valence-band top, the study from r²SCAN's energies, in the same gap, has (+3/+2) at 1.06 eV; (+2/+1) at 1.41 eV; (+1/0) at 1.92 eV; (0/−1) at 3.97 eV.", "At a charge of −1, it has 2 In at 2.04 Å, 1 Ca at 2.21 Å and 2 F at 2.64 to 2.69 Å, where F had 2 In at 2.17 to 2.20 Å, 1 Ca at 2.32 Å and 2 F at 2.53 to 2.57 Å. At a charge of 0, with one unpaired electron and 92% of the atoms' spin on one O, it has 2 In at 2.18 to 2.21 Å, 1 Ca at 2.39 Å and 3 F at 2.48 to 2.62 Å, where F had 2 In at 2.17 to 2.20 Å, 1 Ca at 2.32 Å and 2 F at 2.53 to 2.57 Å. At a charge of +1, it has 2 F at 1.46 to 2.55 Å and 2 In at 2.23 to 2.37 Å, where F had 2 In at 2.17 to 2.20 Å, 1 Ca at 2.32 Å and 2 F at 2.53 to 2.57 Å (of which 1 Ca is now 2.57 Å away and 1 F is now 2.80 Å away), and lies 0.4 Å off the site, and one F atom has moved 1.1 Å towards the defect's site. At a charge of +2, with one unpaired electron and 77% of the atoms' spin on one O, it has 2 F at 1.36 to 2.58 Å, where F had 2 In at 2.17 to 2.20 Å, 1 Ca at 2.32 Å and 2 F at 2.53 to 2.57 Å (of which 1 Ca is now 2.71 Å away, 2 In are now 2.75 to 3.01 Å away and 1 F is now 3.04 Å away), and lies 0.6 Å off the site, and one F atom has moved 1.5 Å towards the defect's site. At a charge of +3, it has 2 F at 1.43 Å, where F had 2 In at 2.17 to 2.20 Å, 1 Ca at 2.32 Å and 2 F at 2.53 to 2.57 Å (of which 1 Ca is now 3.34 Å away, 2 In are now 2.74 to 3.42 Å away and 2 F are now 2.73 to 3.52 Å away), and lies 1.2 Å off the site, and one F atom has moved 2.4 Å towards the defect's site.", "At a charge of +3, HSE06 leaves a force of 1.4 eV/Å, net of any in the perfect cell, on an atom, so that state might gain up to some tenths of an eV by relaxing.", "At a charge of +3 at least one starting structure didn't settle, or rearranged the whole cell, and is left out.", "No charge more positive than +3 was calculated, though it may reach one, so a level may be missing. Only the nearest neighbours are listed, so longer bonds may be left out.", "The charge +2 is stable by only 0.09 eV, which is within this method's error, so it may not be stable at all. In the study in r²SCAN, the last hole at a charge of +3, +2 and +1 is bound hardly more deeply, if at all, than one that traps itself in the perfect crystal, which gains 1.89 eV with its self-interaction avoided. So it may belong or pass to the host, and those charges may not be stable. HSE06 often makes so wide a gap too narrow, by a few tenths of an eV or, in the widest, by over 2 eV, so levels may lie further from one edge or both than is given, and one just inside the true gap may be missed."], "on_the_method": {"known_error": "Only two deep acceptors' levels were checked, which were 0.06 and 0.13 eV deeper than measured."}}, "run_times": {"this_property": ["Our DFT code, r²SCAN single point (11 atoms, 60 k-points): 13 s on 4 vCPUs (Intel Xeon).", "Our DFT code, HSE06 single point (11 atoms, 36 k-points): 15 s on 16 vCPUs (AMD EPYC).", "Our DFT code, r²SCAN single point with band energies (11 atoms, 147 k-points, bands at 4 k-points): 11 s on 4 vCPUs (Intel Xeon).", "Our DFT code, r²SCAN DFPT Γ-point phonons, permittivity and Born charges with their ground state (11 atoms, 60 k-points, further k-points of its own for the field's response): 20 s on 16 vCPUs (AMD EPYC).", "pydefect, finite-size charge corrections, 25 runs: 1 to 4 s each on 4 vCPUs, summing to 57 s.", "Its runs, timed or not, include those on the perfect crystal, and the semilocal search for the defect's structures."]}}